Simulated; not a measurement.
{"formula": "MgTiO3", "space_group": "R-3", "property": "relaxed structure and ground state", "method": {"name": "LDA", "program": "dft", "in_general": "The crystal is relaxed with density functional theory in a plane-wave PAW code, using LDA, the local density approximation, with spin. DFT starts from a learned potential's guess (PET-MAD or PET-OMat) where that lies near the starting structure, and from the starting structure too where the guess goes far. A few collinear magnetic orders are tried wherever a moment survives, and the relaxation keeps the starting symmetry unless such an order lowers it. All this is at 0 K, for perfectly ordered crystals, without zero-point energy, spin–orbit coupling, a Hubbard U or long-range dispersion forces.", "caveats": ["Its PAW files were made for PBE, and in tests two programs' LDA formation energies typically differed by 0.01 eV per atom, and by 0.02 in oxides."]}, "structure": {"cell": {"a": 5, "c": 13.686}, "sites": [["Mg", "6c", 0, 0, 0.1451], ["Ti", "6c", 0, 0, 0.3556], ["O", "18f", 0.0187, 0.3723, 0.9198]], "relaxed_in": "LDA", "starting_structure": "a measured one from the Crystallography Open Database", "before_relaxation": {"space_group": "R-3", "cell": {"a": 5.054, "c": 13.898}, "sites": [["Mg", "6c", 0, 0, 0.1444], ["Ti", "6c", 0, 0, 0.355], ["O", "18f", 0.0174, 0.3726, 0.9203]]}}, "values": {"volume_Å3_per_atom": 9.88, "density_g_per_cm3": 4.04, "formation_energy_eV_per_atom": -3.311, "band_gap_eV": 3.65, "least_direct_gap_eV": 3.67, "magnetic_order": "none"}, "measured": ["Measured at an unlisted temperature: a = 5.054 Å and c = 13.898 Å (Yamanaka, American Mineralogist, 2005; COD 9003758). The relaxed volume is 3.6% smaller. In the measured cell, the relaxed fractional coordinates put every atom within 0.01 Å of its measured place."], "notes_on_the_results": {"notes": ["Relaxed MgTiO₃: space group R-3, 10 atoms in the primitive cell, 9.88 Å³ per atom, 4.04 g/cm³", "Neighbours: Mg has 6 O (3 at 2.02 and 3 at 2.12 Å) [MgO₆ octahedron, angles 77 to 102°]. Ti has 6 O (3 at 1.85 and 3 at 2.07 Å) [TiO₆ octahedron, uneven bonds, angles 79 to 103°]. O has 2 Ti at 1.85 and 2.07 Å and 2 Mg at 2.02 and 2.12 Å. The shortest Mg–Ti distance is 2.88 Å, Mg–Mg 2.95 Å and Ti–Ti 2.95 Å.", "Formation energy: −3.311 eV per atom, from hcp Mg (space group P6_3/mmc), ω-Ti (space group P6/mmm; LDA puts this form 24 meV per atom lower than hcp Ti) and O₂ molecules.", "Magnetism: no moments survive from a start with parallel spins.", "Band gap (LDA): 3.65 eV, indirect, from a point near k = (0.42, −0.4, 0.35) to a point near k = (0.18, 0.33, 0.43). At their nearest, the two edges' k-points lie 0.25 Å⁻¹ apart. The least direct gap is 3.67 eV, at a point near k = (0.01, 0.43, 0.33). Here k is in the reciprocal axes of the conventional cell."]}, "run_times": {"this_calculation": ["LDA single point, 2 runs (10 atoms): 3 s (432 k-points) and 13 s (98 k-points, spin-polarised) on 4 vCPUs (Intel Xeon).", "LDA relaxation (10 atoms, 98 k-points, 7 steps): 16 s on 4 vCPUs (Intel Xeon).", "LDA single point with band energies, 3 runs (10 atoms, 98 k-points): from 2 s (bands at 15 k-points) to 4 s (bands at 74 k-points) on 4 vCPUs (Intel Xeon), summing to 10 s.", "Together these used 2.8 vCPU-minutes."]}}